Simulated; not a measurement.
{"formula": "GaRhF6", "space_group": "R-3", "property": "elastic stiffness", "method": {"name": "r²SCAN, from the stresses under strains of about 1% with the atoms relaxed, at 0 K", "program": "dft", "known_error": "In our tests of r²SCAN on semiconductors and insulators without moments, the bulk modulus was typically 6% from the measured one (167 crystals), and the shear modulus 4%, mostly too high (57)."}, "notes": ["The constants are the independent ones, in Voigt's notation, with x along a and y in the plane of a and b.", "The first three moduli are a polycrystal's, as Hill's means of Reuss's and Voigt's bounds, and they give the sound speeds and the Debye temperature. The hydrostatic bulk modulus is a single crystal's, in the limit of zero pressure. The minimum conductivity is Cahill's estimate of what vibrations alone would carry in the same solid fully disordered, at high temperature, and isn't the crystal's.", "An elastically stable crystal can still have unstable vibrations.", "The remaining notes are on the crystal's structure and ground state.", "In our tests on compounds of Rh, Ir, Pd, Pt or Au with oxygen or a halogen, the gap in r²SCAN was typically 30 to 50% narrower than HSE06's, which may itself be too wide."], "caution": "Some of these results are doubtful; see the notes after them.", "structure": {"cell": {"a": 4.899, "c": 13.388}, "sites": [["Ga", "3a", 0, 0, 0], ["Rh", "3b", 0, 0, 0.5], ["F", "18f", 0.009, 0.3591, 0.7478]], "relaxed_in": "r²SCAN", "starting_structure": "a calculated one, made by putting other elements into a structure from the Materials Project or the Crystallography Open Database and relaxing it with the learned potential PET-OMat"}, "values": {"bulk_modulus_GPa": 53.8, "shear_modulus_GPa": 43.2, "young_modulus_GPa": 102, "poisson_ratio": 0.18, "elastically_stable": true, "elastic_constants_GPa": {"C11": 97.4, "C12": 2.7, "C13": 47.7, "C33": 128, "C44": 70.8, "C14": -32.1, "C15": -10.3}, "density_g_per_cm3": 5.13, "hydrostatic_bulk_modulus_GPa": 50.0, "bulk_modulus_bounds_GPa": [50.0, 57.6], "shear_modulus_bounds_GPa": [33.6, 52.7], "universal_anisotropy_index": 3.0, "bulk_over_shear_modulus": 1.25, "young_moduli_along_x_y_z_GPa": [63.5, 63.5, 82.2], "linear_compressibilities_along_x_y_z_per_TPa": [9.72, 9.72, 0.57], "longitudinal_sound_speed_km_per_s": 4.66, "transverse_sound_speed_km_per_s": 2.9, "mean_sound_speed_km_per_s": 3.2, "debye_temperature_K": 420, "minimum_lattice_thermal_conductivity_W_per_m_K": 1.1}, "ground_state": {"method": "r²SCAN", "program": "dft", "energy_above_hull_meV_per_atom": 25, "magnetic_order": "none"}, "notes_on_the_results": {"notes": ["The crystal is so anisotropic that its polycrystal's shear modulus, and what follows from that, is only a rough guide."]}, "run_times": {"this_property": ["r²SCAN relaxation in a fixed cell for the elastic constants, 2 runs (8 atoms, 6×6×6 k-mesh, 4 steps): 3 s each on one H100 GPU.", "r²SCAN relaxation in a fixed cell for the elastic constants, 3 runs (8 atoms, 6×6×6 k-mesh): from 4 s (1 step) to 24 s (4 steps) on 4 vCPUs, summing to 51 s.", "Together these used 3.4 vCPU-minutes and 7 s of an H100."]}}